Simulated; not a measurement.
{"formula": "Ba2AlH7", "space_group": "C2/c", "property": "phonon spectrum", "method": {"name": "harmonic phonons by finite displacements in r²SCAN", "program": "The DFT code for the forces and phonopy 4.13 for the interpolation, with our own scripts for the force constants and sums", "known_error": "In our tests of r²SCAN on insulators without moments, the highest optical frequency at Γ, without any longitudinal shift, was typically 1.3% from the measured one (91 crystals) and the entropy at 298 K 1.2% (62), with nine in ten within about 6 and 4%, but one soft polar mode was 30% too low."}, "notes": ["The force constants are from frozen waves at 6 distinct wavevectors, on a superlattice that is at least 17 Å across.", "The LO–TO splitting is from Born charges and ε∞ found by perturbation theory with r²SCAN.", "The optical frequencies at Γ are without the shift of the longitudinal modes.", "The sums over the modes are given whether or not the crystal survives to each temperature, and leave out anharmonicity and thermal expansion.", "An instability between the calculated wavevectors could be missed, as could a weak one to a uniform strain.", "The Debye temperature is that of a Debye spectrum with the same mean frequency, and can lie far from the usual one, which rests on the sound waves.", "The dispersion's lines are in the reciprocal axes of the conventional cell, and run from Γ up to the wave that doubles the primitive cell. A point with * is interpolated, which is least sure for the lowest branches, and can make a real mode imaginary. At ζ = 0 the longitudinal modes have their shift for that direction. Only the lowest and the highest modes are listed, and … stands for the rest.", "Wavevectors q are in the reciprocal axes of the conventional cell.", "The remaining notes are on the crystal's structure and ground state.", "The gap in r²SCAN is typically 20 to 30% too narrow, by our tests."], "values": {"has_imaginary_modes": false, "highest_frequency_cm-1": 1553, "optical_frequencies_at_gamma_cm-1": [63, 71, 71, 74, 74, 76, 76, 78, 81, 82, 84, 84, 86, 87, 93, 105, 105, 110, 112, 113, 118, 186, 192, 203, 209, 212, 215, 221, 224, 226, 238, 240, 244, 460, 469, 484, 504, 514, 518, 527, 535, 562, 567, 576, 577, 586, 637, 648, 691, 692, 699, 707, 720, 746, 770, 787, 792, 794, 796, 799, 801, 803, 808, 820, 820, 832, 833, 837, 841, 844, 853, 857, 876, 876, 887, 887, 906, 910, 921, 954, 966, 976, 980, 988, 992, 994, 1016, 1019, 1027, 1027, 1030, 1037, 1072, 1149, 1164, 1205, 1209, 1245, 1249, 1251, 1310, 1329, 1330, 1333, 1337, 1372, 1373, 1378, 1379, 1382, 1392, 1404, 1407, 1543, 1546, 1547, 1550], "highest_longitudinal_frequency_at_gamma_cm-1": 1552, "frequencies_at_zone_boundary_cm-1": {"q = (1/2, 1/2, 0)": [42, 46, 50, 52, 69, 69, 72, 76, 76, 77, 79, 82, 82, 85, 86, 88, 90, 92, 94, 98, 101, 109, 111, 121, 192, 199, 206, 210, 214, 215, 225, 227, 234, 237, 242, 245, 449, 463, 495, 502, 503, 517, 526, 537, 565, 566, 577, 585, 586, 642, 658, 689, 695, 700, 711, 724, 769, 769, 780, 788, 791, 796, 803, 806, 816, 819, 824, 832, 835, 838, 839, 846, 851, 854, 855, 871, 883, 887, 901, 914, 935, 935, 971, 973, 980, 982, 991, 996, 999, 1006, 1021, 1023, 1026, 1039, 1065, 1075, 1156, 1165, 1203, 1205, 1240, 1250, 1268, 1294, 1330, 1332, 1332, 1345, 1371, 1371, 1381, 1381, 1390, 1393, 1413, 1425, 1543, 1546, 1549, 1550], "q = (1/2, 1/2, 1/2)": [42, 53, 58, 59, 62, 62, 67, 71, 72, 74, 76, 83, 84, 88, 89, 90, 92, 94, 95, 100, 101, 104, 111, 119, 194, 200, 203, 204, 212, 216, 217, 221, 234, 241, 244, 249, 460, 468, 478, 488, 511, 518, 533, 536, 564, 567, 578, 580, 605, 608, 677, 680, 698, 706, 706, 727, 769, 773, 783, 784, 787, 790, 805, 805, 812, 818, 819, 822, 832, 832, 840, 841, 848, 857, 865, 874, 876, 877, 887, 899, 953, 962, 965, 971, 989, 992, 992, 995, 1001, 1010, 1014, 1024, 1049, 1050, 1051, 1054, 1157, 1165, 1194, 1208, 1238, 1253, 1273, 1286, 1333, 1333, 1340, 1343, 1368, 1369, 1380, 1382, 1389, 1394, 1416, 1419, 1545, 1546, 1547, 1549], "q = (0, 0, 1/2)": [44, 44, 50, 50, 66, 66, 72, 72, 76, 76, 79, 79, 82, 82, 84, 84, 89, 89, 97, 97, 104, 104, 120, 120, 200, 200, 207, 207, 213, 213, 220, 220, 239, 239, 246, 246, 463, 463, 483, 483, 515, 515, 534, 534, 563, 563, 582, 582, 609, 609, 680, 680, 701, 701, 722, 722, 773, 773, 779, 779, 785, 785, 802, 802, 807, 807, 829, 829, 832, 832, 844, 844, 857, 857, 876, 876, 886, 886, 893, 893, 953, 953, 972, 972, 986, 986, 990, 990, 1011, 1011, 1017, 1017, 1027, 1027, 1064, 1064, 1157, 1157, 1206, 1206, 1241, 1241, 1287, 1287, 1334, 1334, 1340, 1340, 1365, 1365, 1388, 1388, 1399, 1399, 1409, 1409, 1546, 1546, 1547, 1547], "q = (1, 0, 1/2)": [46, 46, 52, 52, 59, 59, 72, 72, 74, 74, 79, 79, 86, 86, 89, 89, 94, 94, 101, 101, 106, 106, 114, 114, 193, 193, 202, 202, 218, 218, 219, 219, 232, 232, 248, 248, 467, 467, 481, 481, 515, 515, 533, 533, 566, 566, 581, 581, 606, 606, 677, 677, 699, 699, 708, 708, 767, 767, 784, 784, 790, 790, 799, 799, 804, 804, 824, 824, 831, 831, 838, 838, 862, 862, 870, 870, 881, 881, 896, 896, 948, 948, 972, 972, 986, 986, 992, 992, 1018, 1018, 1028, 1028, 1033, 1033, 1063, 1063, 1163, 1163, 1194, 1194, 1251, 1251, 1275, 1275, 1331, 1331, 1342, 1342, 1370, 1370, 1379, 1379, 1384, 1384, 1425, 1425, 1544, 1544, 1549, 1549], "q = (1, 0, 0)": [49, 52, 55, 62, 62, 64, 72, 74, 75, 75, 80, 82, 86, 88, 89, 91, 92, 94, 94, 98, 100, 103, 110, 115, 188, 200, 204, 208, 212, 216, 226, 229, 234, 238, 238, 246, 443, 477, 486, 491, 503, 516, 519, 536, 560, 577, 578, 585, 587, 647, 664, 689, 690, 700, 717, 719, 758, 769, 773, 783, 790, 794, 802, 806, 808, 816, 821, 827, 833, 840, 847, 851, 854, 861, 865, 866, 878, 898, 904, 905, 908, 967, 970, 971, 974, 979, 988, 992, 993, 1012, 1025, 1028, 1029, 1041, 1046, 1097, 1160, 1165, 1198, 1201, 1235, 1265, 1267, 1280, 1326, 1328, 1334, 1349, 1370, 1373, 1375, 1378, 1387, 1391, 1414, 1442, 1543, 1545, 1547, 1553]}, "dispersion_cm-1": {"(ζ, 0, 0)": {"ζ = 0": [0, 0, 0, 63, 71, 71, 74, 74, 76, 76, 78, 81, 82, 84, 84, 86, 87, "…", 1423, 1543, 1546, 1547, 1552], "ζ = 1/2*": [31, 34, 52, 60, 67, 68, 69, 75, 77, 77, 78, 79, 81, 85, 86, "…", 1435, 1544, 1546, 1546, 1552], "ζ = 1": [49, 52, 55, 62, 62, 64, 72, 74, 75, 75, 80, 82, 86, 88, 89, "…", 1442, 1543, 1545, 1547, 1553]}, "(0, ζ, 0)": {"ζ = 0": [0, 0, 0, 63, 71, 71, 74, 74, 76, 76, 78, 81, 82, 84, 84, 86, 87, "…", 1424, 1543, 1547, 1547, 1550], "ζ = 1/2*": [35, 39, 55, 62, 67, 67, 68, 71, 74, 77, 81, 81, 82, 84, 86, "…", 1427, 1543, 1546, 1548, 1551], "ζ = 1": [49, 52, 55, 62, 62, 64, 72, 74, 75, 75, 80, 82, 86, 88, 89, "…", 1442, 1543, 1545, 1547, 1553]}, "(0, 0, ζ)": {"ζ = 0": [0, 0, 0, 63, 71, 71, 74, 74, 76, 76, 78, 81, 82, 84, 84, 86, 87, "…", 1416, 1543, 1546, 1547, 1551], "ζ = 1/4*": [25, 26, 41, 57, 67, 71, 72, 73, 73, 76, 79, 80, 81, 83, 84, "…", 1414, 1544, 1546, 1547, 1550], "ζ = 1/2": [44, 44, 50, 50, 66, 66, 72, 72, 76, 76, 79, 79, 82, 82, 84, 84, 89, 89, 97, 97, 104, 104, 120, 120, 200, 200, 207, 207, 213, 213, "…", 1388, 1388, 1399, 1399, 1409, 1409, 1546, 1546, 1547, 1547]}}, "density_of_states": {"bin_width_cm-1": 100, "percent_of_modes": [16, 5, 9, 0, 3, 7, 4, 8, 14, 8, 6, 2, 4, 8, 2, 3]}, "mean_frequency_cm-1": 706, "mean_frequency_by_element_cm-1": {"Ba": 88, "Al": 299, "H": 940}, "debye_temperature_of_the_mean_frequency_K": 1354, "widest_gap_cm-1": 194, "branch_groups": [{"branches": 24, "range_cm-1": [0, 121], "kinetic_energy_percent": {"Ba": 96}}, {"branches": 12, "range_cm-1": [186, 249], "kinetic_energy_percent": {"Al": 81, "H": 12}}, {"branches": 8, "range_cm-1": [443, 539], "kinetic_energy_percent": {"H": 96}}, {"branches": 52, "range_cm-1": [557, 1097], "kinetic_energy_percent": {"H": 98}}, {"branches": 2, "range_cm-1": [1149, 1167], "kinetic_energy_percent": {"H": 100}}, {"branches": 2, "range_cm-1": [1190, 1210], "kinetic_energy_percent": {"H": 100}}, {"branches": 4, "range_cm-1": [1234, 1315], "kinetic_energy_percent": {"H": 100}}, {"branches": 4, "range_cm-1": [1326, 1352], "kinetic_energy_percent": {"H": 98}}, {"branches": 8, "range_cm-1": [1365, 1442], "kinetic_energy_percent": {"H": 98}}, {"branches": 4, "range_cm-1": [1543, 1553], "kinetic_energy_percent": {"H": 100}}], "zero_point_energy_meV_per_atom": 131.2, "vibrational_free_energy_meV_per_atom": {"50 K": 131, "100 K": 129, "200 K": 121, "298 K": 109, "600 K": 47, "1000 K": -80}, "vibrational_entropy_J_per_K_mol_atoms": {"50 K": 2.0, "100 K": 5.2, "200 K": 10.1, "298 K": 14.1, "600 K": 24.9, "1000 K": 35.5}, "isochoric_heat_capacity_J_per_K_mol_atoms": {"50 K": 3.4, "100 K": 5.7, "200 K": 8.7, "298 K": 11.9, "600 K": 18.9, "1000 K": 22.3}, "isochoric_specific_heat_at_298_K_J_per_g_K": 0.386, "mean_on_site_force_constant_N_per_m": {"Ba": 82, "Al": 244, "H": 58}, "rms_displacement_along_one_axis_at_298_K_Å": {"Ba": 0.105, "Al": 0.103, "H": 0.169}, "rms_displacement_along_one_axis_at_0_K_Å": {"Ba": 0.04, "Al": 0.055, "H": 0.145}, "rms_displacement_by_axis_at_298_K_Å": {"Ba": {"a": 0.1, "b": 0.109, "c": 0.107}, "Al": {"a": 0.096, "b": 0.106, "c": 0.105}, "H": {"a": 0.163, "b": 0.174, "c": 0.17}}}, "structure": {"cell": {"a": 14.207, "b": 10.218, "c": 8.542, "beta": 114.83}, "sites": [["Ba", "8f", 0.0935, 0.1646, 0.0181], ["Ba", "8f", 0.1435, 0.4247, 0.4779], ["Al", "8f", 0.1759, 0.1441, 0.7006], ["H", "8f", 0.0572, 0.3965, 0.1252], ["H", "8f", 0.082, 0.0437, 0.717], ["H", "8f", 0.1008, 0.1518, 0.478], ["H", "8f", 0.1019, 0.2791, 0.7213], ["H", "8f", 0.2347, 0.2534, 0.3261], ["H", "8f", 0.2414, 0.0049, 0.6845], ["H", "8f", 0.2512, 0.3558, 0.0787]], "relaxed_in": "r²SCAN", "starting_structure": "a measured one, of the deuterated compound, from the Crystallography Open Database"}, "ground_state": {"method": "r²SCAN", "program": "dft", "energy_above_hull_meV_per_atom": 0, "magnetic_order": "none"}, "notes_on_the_results": {"notes": ["The zone's boundary is listed only where a wave doubles the cell. The softest mode there has 93% of its kinetic energy on Ba."]}, "run_times": {"this_property": ["r²SCAN single point, 271 runs: from 8 s (40 atoms, 32 k-points) to 34 s (80 atoms, 16 k-points) on 16 vCPUs, summing to 77 min.", "r²SCAN DFPT permittivity and Born charges with their ground state (40 atoms, 24 k-points, further k-points of its own for the field's response): 18 s on 16 vCPUs (AMD EPYC).", "phonopy, phonon spectrum and thermal properties from given force constants (40 atoms): 15 s on 4 vCPUs (AMD EPYC).", "phonopy, phonon density of states from given force constants (40 atoms): 5 s on 4 vCPUs (AMD EPYC).", "phonopy, phonon dispersion from given force constants (40 atoms): 3 s on 4 vCPUs (AMD EPYC).", "Together these used 21 vCPU-hours."]}}